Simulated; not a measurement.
{"formula": "Cs2TiCl6", "space_group": "Fm-3m", "property": "lattice thermal conductivity", "of": {"temperature_K": 300}, "method": {"name": "the phonons' Boltzmann equation with three-phonon, four-phonon and isotope scattering, and wave-like tunnelling between branches, on forces from r²SCAN+rVV10", "program": "The DFT code, phono3py 4.13 and FourPhonon 1.3, with our own scripts for the force constants", "known_error": "In our test of r²SCAN near 300 K on 7 crystals with such strongly damped phonons, it was typically a factor of 1.4 from the measured value, and mostly too low."}, "notes": ["The conductivity is a mean over directions, for the perfect lattice as it is at 0 K, whether or not that survives to this temperature.", "The force constants were fitted to the forces in 56 randomly displaced supercells, with Born charges found by perturbation theory with r²SCAN.", "The strongest bonds set the cubic forces' share, which says little of a loosely held atom.", "The carriers' medians are weighted by the heat that each mode carries, and that of the free path needn't be the product of the other two. These medians follow whichever modes still carry the heat, so more scattering can raise them.", "Branches are counted from the lowest at each wavevector.", "The phonons' mesh has 1,331 wavevectors, and a listed mode's share of the heat is that of all its equivalent wavevectors together. The modes nearest Γ also stand for the longer waves that the mesh misses, so their shares, and those of the lowest frequencies, depend on the mesh. The four-phonon rates are sampled at random, so the lifetime and share of a mode that is scattered mostly that way can be far off.", "Tunnelling between branches is in the conductivity, and is left out of the shares of the heat and of the medians.", "Wavevectors q are in the reciprocal axes of the conventional cell.", "The remaining notes are on the crystal's structure and ground state.", "The gap of a halide in r²SCAN+rVV10 is typically 25 to 35% too narrow, by our tests."], "caution": "Some of these results are doubtful; see the notes after them.", "values": {"conductivity_W_per_m_K": 0.84, "isotopically_pure_conductivity_W_per_m_K": 0.85, "conductivity_in_100_nm_grains_W_per_m_K": 0.68, "frequency_below_which_heat_is_carried_in_100_nm_grains_cm-1": {"50%": 32, "90%": 242}, "percent_of_heat_by_the_lowest_three_branches_in_100_nm_grains": 75, "lattice_thermal_diffusivity_mm2_per_s": 0.62, "isochoric_heat_capacity_MJ_per_m3_K": 1.35, "heat_carriers": {"median_free_path_nm": 12, "median_speed_km_per_s": 1.6, "median_lifetime_ps": 7.1, "percent_of_heat_capacity_that_carries_half_the_heat": 1.1}, "frequency_below_which_heat_is_carried_cm-1": {"50%": 28, "90%": 85}, "percent_of_heat_by_frequency_cm-1": {"0 to 50": 78, "50 to 100": 13, "100 to 150": 0, "150 to 200": 1, "200 to 250": 1, "250 to 300": 0, "300 to 350": 6, "over 350": 2}, "percent_of_heat_by_branch": {"1": 24, "2": 25, "3": 31, "4": 1, "5": 1, "6": 6, "7 to 27": 12}, "modes_that_carry_the_most_heat": [{"branch": 3, "at": "q = (1/11, 1/11, 1/11)", "equivalent_wavevectors": 8, "frequency_cm-1": 15, "speed_km_per_s": 3.0, "lifetime_ps": 38, "percent_of_heat": 7.7}, {"branch": 3, "at": "q = (2/11, 0, 0)", "equivalent_wavevectors": 6, "frequency_cm-1": 16, "speed_km_per_s": 2.6, "lifetime_ps": 54, "percent_of_heat": 6.1}, {"branch": 1, "at": "q = (3/11, 1/11, 1/11)", "equivalent_wavevectors": 24, "frequency_cm-1": 15, "speed_km_per_s": 1.7, "lifetime_ps": 26, "percent_of_heat": 3.6}, {"branch": 3, "at": "q = (3/11, 1/11, 1/11)", "equivalent_wavevectors": 24, "frequency_cm-1": 28, "speed_km_per_s": 2.7, "lifetime_ps": 9.0, "percent_of_heat": 3.3}, {"branch": 2, "at": "q = (3/11, 1/11, 1/11)", "equivalent_wavevectors": 24, "frequency_cm-1": 17, "speed_km_per_s": 1.6, "lifetime_ps": 26, "percent_of_heat": 3.2}, {"branch": 3, "at": "q = (2/11, 2/11, 0)", "equivalent_wavevectors": 12, "frequency_cm-1": 24, "speed_km_per_s": 2.7, "lifetime_ps": 11, "percent_of_heat": 2.3}, {"branch": 2, "at": "q = (1/11, 1/11, 1/11)", "equivalent_wavevectors": 8, "frequency_cm-1": 8, "speed_km_per_s": 1.5, "lifetime_ps": 46, "percent_of_heat": 2.2}, {"branch": 1, "at": "q = (1/11, 1/11, 1/11)", "equivalent_wavevectors": 8, "frequency_cm-1": 8, "speed_km_per_s": 1.5, "lifetime_ps": 46, "percent_of_heat": 2.2}], "heat_capacity_weighted_anharmonic_linewidth_percent_of_frequency": 4.1, "cubic_forces_at_classical_thermal_displacements_percent_of_harmonic": 22, "four_phonon_percent_of_heat_carrying_phonons_scattering": 16, "tunnelling_percent_of_conductivity": 12}, "structure": {"cell": {"a": 10.149}, "sites": [["Cs", "8c", 0.25, 0.25, 0.25], ["Ti", "4a", 0, 0, 0], ["Cl", "24e", 0.2318, 0, 0]], "relaxed_in": "r²SCAN+rVV10", "starting_structure": "a measured one from the Crystallography Open Database"}, "ground_state": {"method": "r²SCAN+rVV10", "program": "dft", "energy_above_hull_meV_per_atom": 0, "magnetic_order": "none"}, "notes_on_the_results": {"notes": ["The conductivity would be 22% higher without four-phonon scattering, and 1% lower in the relaxation-time approximation.", "Our own correction for the longest sound waves, which phono3py's mesh samples poorly, gives 10% of the conductivity.", "The grains' walls are taken to scatter every phonon. The conductivity in grains includes 0.10 W/(m K) of tunnelling, which was calculated again with the walls' scattering added to the modes' widths.", "Tunnelling isn't calculated again for the mean values without four-phonon scattering and with one isotope of each element, but is held at 0.10 W/(m K).", "By the fitted force constants, the lowest optical mode at Γ is 58 cm⁻¹, with 99% of its kinetic energy on Cs; and the lowest mode of the waves that double the cell, at L, is 31 cm⁻¹, moving the atoms mostly across the wavevector, with 53% of its kinetic energy on Cs, 36% on Cl and 11% on Ti. Under 40 cm⁻¹ the fit can be off by tens of cm⁻¹, and can hide a weak instability. A mode can be low because its atoms are heavy, so these shares needn't show which atom is held most loosely.", "At 300 K its phonons are strongly damped. Heat then also shifts their frequencies, which is left out, and can change the value by a third or more.", "A separate calculation of its harmonic spectrum, by frozen waves, found no imaginary mode at its own wavevectors."]}, "run_times": {"this_property": ["Drawing of randomly displaced supercells: 1 s on 4 vCPUs (AMD EPYC).", "r²SCAN+rVV10 single point, 40 runs: from 10 s (27 atoms, 4 k-points) to 17 s (36 atoms, 4 k-points) on 4 vCPUs (AMD EPYC), summing to 9.2 min.", "r²SCAN+rVV10 single point, 20 runs: from 7 s (27 atoms, 9 k-points) to 11 s (45 atoms, 2×2×2 k-mesh) on 16 vCPUs (AMD EPYC), summing to 2.7 min.", "r²SCAN DFPT permittivity and Born charges with their ground state (9 atoms, 4×4×4 k-mesh, further k-points of its own for the field's response): 17 s on 4 vCPUs (AMD EPYC).", "phono3py and FourPhonon, phonon Boltzmann transport with three-phonon scattering and randomly sampled four-phonon processes, after a fit of force constants to given forces (9 atoms, 1,331 three-phonon q-points): 55 s on 16 vCPUs (AMD EPYC).", "Together these used 96 vCPU-minutes."]}}